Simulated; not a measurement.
{"formula": "KZnF3", "space_group": "Pm-3m", "property": "the elastic constants, and the bulk, shear and Young's moduli", "method": {"name": "small strains, starting from the crystal as relaxed in PBE", "program": "our DFT code", "run_in": "PBE", "as_run": ["Our DFT code strained the relaxed crystal, in PBE."], "in_general": "The cell is strained slightly along each independent direction, its atoms are relaxed, and the elastic constants are read from the stresses, in the ground state's own method and magnetic order. The moduli are Hill's means for a dense polycrystal at 0 K. They say how a perfect crystal gives at first, and nothing of when it yields or breaks. Our DFT code, VASP or ABINIT gives the forces and stresses, and our own scripts fit the constants to them. Outside our DFT code they also relax the atoms, and they correct VASP's stress for its cutoff."}, "notes": ["Our DFT code strained the relaxed crystal, in PBE."], "values": {"bulk_modulus_in_GPa": 70, "shear_modulus_in_GPa": 33, "Young's_modulus_in_GPa": 85}, "structure": {"cell": {"a": 4.127}, "sites": [["K", "1a", 0, 0, 0], ["Zn", "1b", 0.5, 0.5, 0.5], ["F", "3c", 0, 0.5, 0.5]], "relaxed_in": "PBE", "starting_structure": "a measured one from the Crystallography Open Database"}, "notes_on_the_results": {"notes": ["Elastic constants in GPa (atoms relaxed under strains of about 1%): C₁₁ = 116, C₁₂ = 47.2, C₄₄ = 32.0.", "A polycrystal, by Hill's mean: bulk modulus 70.0 GPa, shear modulus 32.9 GPa, Young's modulus 85.3 GPa, Poisson's ratio 0.30."]}, "run_times": {"this_calculation": ["Our DFT code, PBE relaxation in a fixed cell for the elastic constants, 2 runs (5 atoms, 256 k-points, 1 step): 2 to 3 s each on 4 vCPUs."]}}